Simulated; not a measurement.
{"formula": "GaNbO4", "space_group": "C2/m", "property": "large polarons", "method": {"name": "r²SCAN, by Fröhlich's model and Feynman's solution of it, from the band masses, the Born charges and the vibrations at Γ", "program": "dft", "known_error": "In our tests on six simple semiconductors and halides, the electrons' coupling lay within 20% of the value that follows from measurements in five (listed by Devreese, arXiv:cond-mat/0004497) and was half of it in CuCl (whose measured phonon we took from memory), and holes, edges of d or f bands and compounds of Pb, Bi or Po weren't tested."}, "notes": ["Masses are in electron masses, at the polar phonons' energy from each band edge, and α is the Fröhlich coupling. The model leaves out short-range forces, which can trap a carrier whatever its α.", "Here k is in the reciprocal vectors of the cell that is given.", "The remaining notes are on the crystal's structure and ground state.", "In a wide-gap oxide of Ti, V, Nb, Ta, Mo or W, the gap in r²SCAN is typically 0 to 15% below the measured edge of absorption, by our tests."], "structure": {"cell": {"a": 12.491, "b": 3.795, "c": 6.622, "beta": 107.9}, "sites": [["Ga", "4i", 0.1976, 0, 0.316], ["Nb", "4i", 0.1035, 0, 0.7323], ["O", "4i", 0.0543, 0, 0.3649], ["O", "4i", 0.1379, 0, 0.0162], ["O", "4i", 0.259, 0, 0.6454], ["O", "4i", 0.3621, 0, 0.2979]], "relaxed_in": "r²SCAN", "starting_structure": "a measured one from the Crystallography Open Database"}, "values": {"electron_frohlich_coupling": 3.91, "electron_polaron_binding_meV": 334, "electron_polaron_mass_m_e": null, "hole_frohlich_coupling": 5.07, "hole_polaron_binding_meV": 443, "hole_polaron_mass_m_e": null, "mean_longitudinal_polar_phonon_meV": 82}, "ground_state": {"method": "r²SCAN", "program": "dft", "energy_above_hull_meV_per_atom": 0, "magnetic_order": "none"}, "notes_on_the_results": {"notes": ["ε∞ is 4.22 and ε₀ is 15.1, and 1/ε∞ − 1/ε₀, as a mean over directions, is 0.170. The longitudinal polar modes that screen most lie between 43 and 122 meV.", "Electrons, at a point near k = (0.52, 0, 0.24): the conductivity mass is 1.9, and α uses ⟨√m⟩² = 3.0. Summed over the polar modes, α is 3.91, and with a mean phonon of 81 meV the length √(ħ/2mω) is 3.9 Å. The polaron is bound by 334 meV, and its mass is 9.2. With the band's anisotropy, the coupling adds to the polaron's mass, to first order, as α = 6.10 would in a round band. By direction and band, the masses run from about 0.75 to 85 or more, so one mass stands for them only roughly. The polaron's mass counts as no value, since at so strong a coupling it rises steeply with any error in α, and the carrier may trap itself.", "Holes, at a point near k = (0, 0.53, 0): the conductivity mass is 3.5, and α uses ⟨√m⟩² = 5.2. Summed over the polar modes, α is 5.07, and with a mean phonon of 81 meV the length √(ħ/2mω) is 3.0 Å. The polaron is bound by 443 meV, and its mass is 42. With the band's anisotropy, the coupling adds to the polaron's mass, to first order, as α = 8.74 would in a round band. By direction and band, the masses run from about 0.89 to 86 or more, so one mass stands for them only roughly. The polaron's mass counts as no value, since at so strong a coupling it rises steeply with any error in α, and the carrier may trap itself. Many carriers would lie further from the edge than the band was followed, so the conductivity mass and the polaron's mass are rough.", "Each band within 0.12 eV of an edge is calculated out to 0.4 Å⁻¹ from it, and interpolated smoothly between the calculated directions. The conductivity mass is from the carriers' mean squared speed in those bands, by Boltzmann's weights. Their kT is set to two fifths of the phonons' energy, so that a parabolic band's current would be carried at that energy.", "For the coupling and the range of masses, a band is taken as a parabola in each direction, which understates α and the polaron's mass where it flattens further out. Where it doesn't reach the phonons' energy, the parabola is fitted where it comes nearest to that, and is rough. In the coupling, a split-off band counts by its Boltzmann factor at 300 K, or is left out if it's over 0.04 eV away and flat in some direction. A polaron's mass is the conductivity mass times the factor that Feynman's whole solution gives for the ellipsoid that best fits its band.", "The remaining notes are on the crystal's structure and ground state.", "The crystal's relaxation began in space group C2 with 12 atoms in the primitive cell, and ended within 0.03 Å of the higher symmetry of space group C2/m."]}, "run_times": {"this_property": ["r²SCAN DFPT Γ-point phonons, permittivity and Born charges with their ground state (12 atoms, 72 k-points, 288-point k-mesh for the field's response in a reduced basis): 9.7 min on 16 vCPUs (Intel Xeon).", "r²SCAN single point with band energies, 2 runs (12 atoms, 72 k-points): 9 s (bands at 197 k-points) and 10 s (bands at 196 k-points) on 16 vCPUs.", "r²SCAN single point with band energies, 5 runs (12 atoms, 72 k-points): from 7 s (bands at 1 k-point) to 34 s (bands at 197 k-points) on 4 vCPUs, summing to 65 s.", "Together these used 2.7 vCPU-hours."]}}